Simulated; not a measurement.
{"formula": "AgMg2GaTe4", "space_group": "I-42m", "property": "point defect", "of": {"defect": "N on Te's site"}, "method": {"name": "DD-RSH-CAM supercell at one k-point, with the atoms held where r²SCAN+rVV10 left them after a search in PBEsol, and corrected for its size", "program": "VASP 6.6.1, with our DFT code for the band gap and the permittivities, and pydefect 0.10.1 for the correction", "known_error": "Four deep acceptors' levels were 0.4 to 1.2 eV deeper than measured."}, "notes": ["Charges from +1 to −1 were calculated, in a supercell of 48 atoms whose images lie 11.9 Å apart. There, at one mean-value k-point, away from Γ, VASP relaxed ten defect structures with PBEsol, and then, with r²SCAN+rVV10, the best at each charge that the defect held. A relaxation stops, often at its first step in the second functional, once it is predicted to gain under 4 meV more in the first or 8 meV in the second, and that gain is counted. One that runs out of steps may have up to 50 meV left. The size correction (after Kumagai and Oba) uses a static permittivity of 8.9.", "The remaining notes are on the crystal's structure and ground state.", "r²SCAN+rVV10 puts Cu's and Ag's filled d levels too high, so such a compound's gap is typically 0.6 to 1.1 eV too narrow, and can close.", "With spin–orbit coupling a gap in r²SCAN+rVV10 is usually too narrow, so it needn't be nearer the real one than the gap without."], "caution": "Some of these results are doubtful; see the notes after them.", "values": {"stable_charges": null, "transition_levels": null}, "structure": {"cell": {"a": 6.403, "c": 12.398}, "sites": [["Ag", "2a", 0, 0, 0], ["Mg", "4d", 0, 0.5, 0.25], ["Ga", "2b", 0, 0, 0.5], ["Te", "8i", 0.2383, 0.2383, 0.3792]], "relaxed_in": "r²SCAN+rVV10", "starting_structure": "a calculated one from the Alexandria database"}, "ground_state": {"method": "r²SCAN+rVV10", "program": "our DFT code", "energy_above_hull_meV_per_atom": 15, "magnetic_order": "none"}, "notes_on_the_results": {"notes": ["VASP then ran DD-RSH-CAM on three of the defect's structures and on the perfect cell, with the atoms held. Those are the states that were stable in r²SCAN or might become so, and the hybrid hasn't tested any other charge. The valence-band top is the perfect cell's highest level, moved by r²SCAN's step from its k-point to the true top, and the gap of 2.7 eV is DD-RSH-CAM's by our DFT code. These values leave out spin–orbit coupling, which narrows the ground state's gap by 0.20 eV. DD-RSH-CAM's share of exact exchange falls from 100% at short range to 15% at long range, which is the inverse of the crystal's electronic permittivity, and is half way between at 0.4 Å.", "Its levels in DD-RSH-CAM aren't settled, since at a charge of 0 a carrier has a wide orbital, which in so small a cell gains up to 0.2 eV too much by exchange with itself.", "Counting from the valence-band top, the study from r²SCAN+rVV10's energies, in HSE06's gap of 2.2 eV, has (0/−1) not settled.", "These further numbers aren't settled. By DD-RSH-CAM's own states, at +1, 0 and −1, (0/−1) lies 0.33 eV above the valence-band top. The energy of a hole in a wide orbital depends on the cell. At its one k-point, the perfect crystal's highest filled level lies 0.17 eV below the valence-band top, and the hole gains up to 0.23 eV by exchange with itself."]}, "run_times": {"this_property": ["Our DFT code, r²SCAN DFPT permittivity and Born charges with their ground state (8 atoms, 75 k-points, 7×7×7 k-mesh for the density and further k-points of its own for the field's response): 56 s on 16 vCPUs (AMD EPYC).", "Our DFT code, RPA@r²SCAN dielectric matrix at one q-point with its ground state (8 atoms, 4 k-points, 1,060 empty bands, 150 eV screening cutoff): 31 s on 16 vCPUs (AMD EPYC).", "Our DFT code, DD-RSH-CAM single point (8 atoms, 75 k-points): 56 s on 16 vCPUs (AMD EPYC).", "Our DFT code, DD-RSH-CAM's screened stand-in single point with band energies (8 atoms, 75 k-points, bands at 2 k-points): 92 s on 16 vCPUs (AMD EPYC).", "Our DFT code, r²SCAN single point, 2 runs (8 atoms): 10 s (36 k-points) and 12 s (147 k-points) on 4 vCPUs (AMD EPYC).", "Our DFT code, r²SCAN single point with band energies, 3 runs (8 atoms): from 8 s (36 k-points, bands at 3 k-points) to 14 s (36 k-points, bands at 39 k-points) on 4 vCPUs (AMD EPYC), summing to 35 s.", "Our DFT code, HSE06 single point with band energies (8 atoms, 75 k-points, bands at 2 k-points): 93 s on 16 vCPUs (AMD EPYC).", "Our DFT code, r²SCAN DFPT Γ-point phonons, permittivity and Born charges with their ground state (8 atoms, 75 k-points, 7×7×7 k-mesh for the density and further k-points of its own for the field's response): 78 s on 16 vCPUs (AMD EPYC).", "pydefect, finite-size charge corrections, 15 runs: 2 to 3 s each on 4 vCPUs, summing to 36 s.", "Its runs, timed or not, include those on the perfect crystal, and the semilocal search for the defect's structures."]}}